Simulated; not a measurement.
{"formula": "LaTaO4", "space_group": "Cmc2_1", "property": "relaxed structure and formation energy", "method": {"name": "r²SCAN", "program": "dft", "known_error": "On oxides and halides in our tests, it missed measured formation enthalpies by 0.07 eV per atom and volumes by 1% on average. Its competing phases and elements may have used one too. Put on one zero, their energies agreed within 0.13 meV per atom in nine of ten, but about one magnetic run in fifty ended in another state."}, "notes": ["A learned potential took the relaxation's first steps, and DFT finished it. No distortion of lower symmetry was looked for, except any that an order of spins or orbitals brings, so the crystal may be unstable against one.", "The values with spin–orbit coupling rest on a further run, with no atom moved. All the others leave it out.", "The hull is built from a list of measured and predicted phases of these elements, in the same method. Most of those were relaxed by a learned potential and then loosely by DFT, which in a few left the potential's cell as it was.", "In our tests the cohesive energies of 22 transition metals missed by 0.4 eV per atom on average, and a compound carries its elements' errors in proportion.", "A label such as O1 counts that element's sites, in the structure's order.", "The formation energy is relative to double hcp La, bcc Ta and O₂ molecules.", "In a wide-gap oxide of Ti, V, Nb, Ta, Mo or W, the gap in r²SCAN is typically 0 to 15% below the measured edge of absorption, by our tests."], "caution": "Some of these results are doubtful; see the notes after them.", "values": {"formation_energy_eV_per_atom": -3.516, "energy_above_hull_meV_per_atom": 0, "cohesive_energy_eV_per_atom": 7.39, "band_gap_eV": 3.88, "gap_is_direct": false, "least_direct_gap_eV": 3.97, "density_g_per_cm3": 7.76, "volume_Å3_per_atom": 13.68, "magnetic_order": "none", "formation_energy_with_spin_orbit_eV_per_atom": -3.515, "band_gap_with_spin_orbit_eV": 3.83, "least_direct_gap_with_spin_orbit_eV": 3.91, "dimensions_of_bonding": 3, "is_polar": true, "nearest_neighbours_Å": {"Ta–O": 1.9, "La–O": 2.39}, "neighbours": {"La": "9 O at 2.39 to 2.92 Å [1 more O at 3.51 Å]", "Ta": "6 O at 1.90 to 2.10 Å [TaO₆ octahedron, uneven bonds, angles 78 to 100°]", "O1": "2 Ta at 1.98 Å (169° apart) and 1 La at 2.68 Å", "O2": "1 Ta at 2.04 Å and 3 La (1 at 2.39 and 2 at 2.45 Å)", "O3": "1 Ta at 1.90 Å and 3 La (2 at 2.54 and 1 at 2.73 Å)", "O4": "2 Ta at 1.92 and 2.10 Å (140° apart) and 2 La at 2.92 Å"}, "shortest_distances_of_other_pairs_Å": {"La–Ta": 3.47, "Ta–Ta": 3.78, "La–La": 3.95}, "lowest_mixture_of_other_formulas": [{"formula": "LaTa3O9", "space_group": "P2_1/m", "share_of_atoms": 0.542, "formation_energy_eV_per_atom": -3.315, "structure_is_by_analogy": true}, {"formula": "La3TaO7", "space_group": "Cmcm", "share_of_atoms": 0.458, "formation_energy_eV_per_atom": -3.646, "structure_is_from": "the Materials Project"}], "energy_above_that_mixture_meV_per_atom": -49}, "measured": ["Measured at an unlisted temperature: a = 3.935 Å, b = 14.757 Å and c = 5.633 Å (Cordrey et al., Dalton Transactions, 2015; COD 7033691). The relaxed volume is 0.4% larger. In the measured cell, the relaxed fractional coordinates put every atom within 0.07 Å of its measured place.", "Measured: volume 13.70 Å³/atom (diffraction).", "Measured: volume 13.72 Å³/atom (diffraction)."], "structure": {"cell": {"a": 3.952, "b": 14.707, "c": 5.649}, "sites": [["La", "4a", 0, 0.1712, 0], ["Ta", "4a", 0, 0.4148, 0.0473], ["O", "4a", 0, 0.0865, 0.5801], ["O", "4a", 0, 0.301, 0.2536], ["O", "4a", 0, 0.3367, 0.7804], ["O", "4a", 0, 0.4692, 0.3901]], "relaxed_in": "r²SCAN", "before_relaxation": {"source": "a measured one from the Crystallography Open Database", "space_group": "Cmc2_1", "cell": {"a": 3.935, "b": 14.757, "c": 5.633}, "sites": [["La", "4a", 0, 0.169, 0], ["Ta", "4a", 0, 0.4157, 0.0326], ["O", "4a", 0, 0.0863, 0.5732], ["O", "4a", 0, 0.3039, 0.2384], ["O", "4a", 0, 0.3345, 0.7681], ["O", "4a", 0, 0.4694, 0.3737]]}}, "notes_on_the_results": {"notes": ["Through its 9 O, La shares faces with 2 La and 2 Ta, edges with 4 La and 1 Ta, and corners with 4 Ta. Through its 6 O, Ta shares faces with 2 La, an edge with 1 La, and corners with 4 La and 4 Ta (Ta–O–Ta 140 to 169°).", "Another structure of this formula, a measured one (COD 1528966) in space group P2_1/c, lies 5 meV per atom below the crystal, which counts as a tie, and has nearly the same volume.", "The relaxed crystal is itself among the listed phases, one from the Materials Project, and the Materials Project or the COD lists a sample in its space group.", "No moments survive from a start with parallel spins.", "The band gap is indirect, from a point near k = (0.44, 0, 0) to Γ. The least direct gap lies at Γ. Here k is in the reciprocal axes of the conventional cell."]}, "run_times": {"relaxation_and_ground_state": ["r²SCAN single point, 3 runs (12 atoms): from 6 s (48 k-points) to 50 s (240 k-points) on 4 vCPUs, summing to 75 s.", "r²SCAN relaxation (12 atoms, 60 k-points, 5 steps): 9 s on 4 vCPUs (Intel Xeon 6975P-C).", "r²SCAN single point with band energies, 3 runs (12 atoms, 48 k-points): from 8 s (bands at 27 k-points) to 41 s (bands at 103 k-points) on 4 vCPUs, summing to 57 s.", "r²SCAN+SOC single point with band energies (12 atoms, 48 k-points, bands at 11 k-points): 2.5 min on 4 vCPUs (AMD EPYC 7R43).", "Together these used 20 vCPU-minutes."]}}